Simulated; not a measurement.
{"formula": "CaPuO4", "space_group": "R-3m", "property": "magnetic ordering temperature, exchange couplings and magnons", "method": {"name": "r²SCAN+U (U = 1 eV on Pu) fit to collinear orders' energies, with a classical Monte Carlo", "program": "The DFT code and UppASD 6.0.2", "known_error": "Our tests had too few crystals with such spins to give its error."}, "notes": ["These values belong to the calculated collinear order, which may well not be the real one, and another order would have others.", "The couplings are from the energies of collinear orders, with the relaxed crystal held. 16 runs were made, in cells of up to 24 atoms. The k-meshes have 60 to 128 points. The order's distortion, which is averaged out of the structure, is left out of these runs too. It lowers the calculated order, so the model can understate that order's stability and its ordering temperature.", "The Curie–Weiss temperature is much rougher than an ordering temperature, and can have the wrong sign where couplings compete.", "With the same couplings, quantum spins S would have mean-field and Curie–Weiss temperatures (S + 1)/S times as large as these classical ones.", "With a U the couplings and magnons may still be too strong. Classical spins order too low, which can hide that in the temperature.", "The remaining notes are on the crystal's structure and ground state.", "An order of f orbitals can distort a crystal far more here than it really does.", "With spin–orbit coupling a gap in r²SCAN+U is usually too narrow, so it needn't be nearer the real one than the gap without.", "r²SCAN+U can choose the wrong magnetic order, or give one to a crystal that really has none."], "caution": "Some of these results are doubtful; see the notes after them.", "values": {"neel_temperature_K": null}, "structure": {"cell": {"a": 3.901, "c": 17.224}, "sites": [["Ca", "3a", 0, 0, 0], ["Pu", "3b", 0, 0, 0.5], ["O", "6c", 0, 0, 0.1385], ["O", "6c", 0, 0, 0.3875]], "relaxed_in": "r²SCAN+U (U = 1 eV on Pu)", "starting_structure": "a calculated one, made by putting other elements into a structure from the Materials Project or the Crystallography Open Database and relaxing it with the learned potential PET-OMat"}, "ground_state": {"method": "r²SCAN+U", "program": "dft", "energy_above_hull_meV_per_atom": 34, "magnetic_order": "antiferromagnetic", "kind_of_order_is_decided_in_this_method": false}, "notes_on_the_results": {"notes": ["Because of the f moments of Pu, none of the figures below is given as a value.", "They are fitted to E = −Σ J e·e over pairs of unit vectors, so a positive J favours parallel spins. There are 5 couplings, out to 7.8 Å, which take in those of longer bonds. The fit misses the energies by 0.02 meV per spin, where those energies span 22 meV per spin. The spins are Pu 2.0 μB, by the orders' net moments. Spin–orbit coupling is left out, and the functional describes the f moments of Pu badly, so what follows may be far from the truth.", "The chief couplings in meV, each with the first atom's number of such neighbours and how their spins lie: Pu–Pu +5.04 (6 at 3.90 Å, parallel), −0.10 (6 at 6.17 Å, opposed), −0.39 (6 at 6.76 Å, parallel), +0.02 (6 at 7.30 Å, opposed), +0.66 (6 at 7.80 Å, parallel).", "All of one atom's couplings add up to: Pu +32.4 meV. In such a sum each counts as positive where it favours this order. In the model, parallel spins lie 0.49 meV per spin above this order, with the structure held.", "In the model this order is stable against every small turn, so no spiral, canting or other order lies lower.", "In a classical Monte Carlo (UppASD) it orders at 77 K, against 125 K in mean field. In one direction its order has next to no stiffness, since its layers or chains are hardly coupled or since couplings cancel, and a lone layer or chain of such spins never quite orders. So the Monte Carlo's figure is only an estimate: the temperature at which the order spreads across the finite sample that was simulated, or across one of its layers. Whether and where the real crystal orders would depend on its anisotropy and on quantum fluctuations, which are left out. The Curie–Weiss temperature is +122 K for these classical spins.", "Magnons, by UppASD's linear spin-wave theory without anisotropy: their band is 52 meV wide, and long waves travel at 1.9 km/s in the fastest direction and 0.43 in the slowest.", "The remaining notes are on the crystal's structure and ground state.", "The ground state's moments on plutonium are the spins alone, without the orbital moments that spin–orbit coupling brings. The real moments on plutonium, and their order, may be quite different, or they may vanish.", "The magnetic order is undecided, since the lowest states are too close to rank with confidence.", "The gap depends on the order: in r²SCAN+U and on the same k-points, another state, with a net moment of 2.0 μB per formula unit, has a gap that is 0.22 eV narrower.", "An order of the f orbitals strains the crystal by up to 2.5% and shifts atoms by up to 0.03 Å, which is averaged out in the structure that is given."]}, "run_times": {"this_property": ["r²SCAN+U single point, 6 runs (12 atoms, spin-polarised): from 50 s to 82 s (both of those: 120 k-points) on 4 vCPUs (Intel Xeon), summing to 6.5 min.", "r²SCAN+U single point, 10 runs (24 atoms, spin-polarised): from 37 s (60 k-points) to 84 s (81 k-points) on 16 vCPUs (Intel Xeon), summing to 10 min.", "UppASD, classical Heisenberg Monte Carlo temperature scan with the model's ground state and spin waves (2 spins and 30 couplings per cell, supercells of some thousands of spins): 24 s on 16 vCPUs (AMD EPYC).", "Together these used 3.2 vCPU-hours."]}}